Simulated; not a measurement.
{"formula": "HgZnS2", "space_group": "P-4m2", "property": "orbital make-up of the electronic states", "method": {"name": "r²SCAN, with Löwdin's projections of the states", "program": "our DFT code", "known_error": "In our tests on 61 crystals, our DFT code and VASP agreed within 0.05 eV on a centre and 1 point on a share nine times in ten, but another choice of orbitals often changes a share by 10 to 60% of itself, and typically moves a centre by 0.1 eV, or by 0.3 for an early metal's d and 0.7 for a metal's p."}, "notes": ["Our DFT code projects the states on free atoms' orbitals, made orthogonal by Löwdin's method, and our own script averages over energy, so counts and shares are approximate.", "A shell's centre is the mean energy of the middle 80% of its filled states, over all its element's atoms, and its marks are the means around their 10% and 90% points. Its count includes its share of the bonds, so a formally empty shell has one too.", "In our tests against measurement (in arXiv:1505.05245 and arXiv:2007.11150), r²SCAN put the d states of Zn and Cd 1.6 to 3.2 eV too high.", "Energies are from the valence-band top, and states are counted down to −17 eV. A shell may have gaps between its marks, so its centre is a mean and needn't be a level. Weight in a distant band can pull a mark far out, and the centre too.", "The shares of the highest filled and the lowest empty state are means over any states that are degenerate with them. Those within 0.3 eV can differ, since a flatter band nearby can outweigh that state.", "These states are calculated without spin–orbit coupling, which would split Hg 5d."], "caution": "Some of these results are doubtful; see the notes after them.", "values": {"filled_shells": {"Hg 5d": {"electrons_per_atom": 10.0, "centre_eV": -6.42, "lower_mark_eV": -6.9, "upper_mark_eV": -4.6}, "Zn 3d": {"electrons_per_atom": 10.0, "centre_eV": -6.39, "lower_mark_eV": -6.8, "upper_mark_eV": -5.5}, "S 3p": {"electrons_per_atom": 5.1, "centre_eV": -2.74, "lower_mark_eV": -6.3, "upper_mark_eV": -0.8}}, "shares_within_0.3_eV_of_the_valence_band_top_percent": {"S 3p": 85, "Hg 5d": 9, "Zn 3d": 3, "the rest": 2}, "shares_within_0.3_eV_of_the_conduction_band_bottom_percent": {"S 3p": 15, "the rest": 85}, "shares_of_the_highest_filled_state_percent": {"S 3p": 86, "Hg 5d": 9, "Zn 3d": 3, "the rest": 1}, "shares_of_the_lowest_empty_state_percent": {"S 3p": 5, "the rest": 95}}, "structure": {"cell": {"a": 3.962, "c": 5.75}, "sites": [["Hg", "1a", 0, 0, 0], ["Zn", "1c", 0.5, 0.5, 0.5], ["S", "2g", 0, 0.5, 0.2797]], "relaxed_in": "r²SCAN", "starting_structure": "a calculated one from the Open Quantum Materials Database"}, "ground_state": {"method": "r²SCAN", "program": "our DFT code", "energy_above_hull_meV_per_atom": 34, "magnetic_order": "none"}, "notes_on_the_results": {"notes": ["At the conduction-band bottom the band is so light that few k-points lie near it, so the shares within 0.3 eV of it may be off by 10 points.", "The rest of the states lies in shells that aren't named, such as most elements' outer s, or in no orbital, as between the atoms. At the conduction-band bottom it is so large that the named shells are a poor description. Most metals' empty p shells aren't projected on, so their neighbours' counts and shares take in part of that weight.", "The remaining notes are on the crystal's structure and ground state.", "Learned potentials relaxed some other structures of this formula and put them higher, and DFT didn't calculate them, so one may still be lower.", "Without spin–orbit coupling, a narrow gap in r²SCAN of a compound of Sb, Te, Hg or Tl can be too wide as well as too narrow."]}, "run_times": {"this_property": ["Our DFT code, r²SCAN single point with density of states (4 atoms, 320 k-points, 1,960-point k-mesh for the density of states): 29 s on 4 vCPUs (Intel Xeon)."]}}